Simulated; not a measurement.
{"property": "XPS core-level shifts at a defect", "host": "silicon", "formula": "Si", "space_group": "Fd-3m", "defect": "an interstitial F next to an interstitial F", "symbol": "F_i–F_i(0)", "charge": 0, "series": ["Core-level shifts of F in silicon", "Core-level shifts of the host's atoms around an interstitial guest next to an interstitial F in silicon"], "method": "Every value is calculated by DFT, and not measured, in the plane-wave PAW program VASP 6.6.1. The cell has 216 sites, on a lattice from r²SCAN in our DFT code, with one mean-value k-point, a cutoff of 410 eV and the PAW files F and Si_GW. The start is the lowest state of this charge in an earlier search of many sites, shapes and spins, in r²SCAN and HSE06. Its relaxation is in the meta-GGA r²SCAN, as a closed shell. That state's bonds, charges and core levels are used to choose at most three atoms, within 5.5 Å of the defect. On that structure, r²SCAN, the screened hybrid HSE06 and the GGA PBEsol give each one's binding energy as the difference of two total energies (ΔSCF), without and with a whole core hole. Its electron leaves the cell, the valence electrons relax, and the atoms and the other core electrons are held. The hole has no spin, and there is no spin–orbit coupling. Such an energy holds a constant of the PAW file, so only its shift is given, from a reference in the same supercell. Our own code aligns each cell with the perfect one by its far atoms' core levels, and takes out the potential of a charged defect's images, as Kumagai and Oba's point charges (Phys. Rev. B 89, 195205) in the crystal's calculated static permittivity. The warm-ups start from neutral atoms' density, which in a charged cell draws a harmless warning from VASP's mixer (BRMIX).", "definitions": "A positive shift is to a higher binding energy. It's that between two peaks of one sample, with one Fermi level, in the limit of few defects. A defect that moves the Fermi level also moves all the peaks together, which isn't counted. A charged defect's own potential is counted, with no screening by free carriers or by a nearby defect of the other sign. The initial-state part is from the Kohn–Sham core level in the ground state, and the screening part is the rest, which is negative where the electrons screen the hole better than at the reference. The final state is the one that an SCF with a closed shell reached, and there are no satellites, widths or intensities. Few atoms lie beside a dilute defect, so a shift doesn't show that its peak could be seen. A small v is a vacancy.", "lab_check": "This method missed its lab check, whose mark was a mean miss of 25%. On 36 shifts of a host's atom with one or two known bonds changed, r²SCAN's mean miss was 0.63 eV, or 56% of the measured shifts' mean size (59% in HSE06 and 52% in PBEsol). Of the 34 that were measured at 0.3 eV or more, it gave 33 the right sign and 1 almost no shift, but it gave the smaller shift of Si–H in silicon the wrong sign. All are lines of O, C, Si, Ge or As, so no metal's line was checked, and none was measured at a lone defect in a bulk crystal. They are of the same bond at a surface, at an interface or in a film, where its strain, screening and charge differ. Our shift was too large in 13 of the 14 where our defect was charged (mostly O–H), and too small in 15 of the 22 where it was neutral. On 6 shifts between two forms of a guest, mostly in heavily doped or implanted samples, r²SCAN's mean miss was 2.55 eV (89%), with every sign right. Most of that miss is from two shifts in SiO₂ between forms of opposite charge, which it made about 2.5 times too large.", "known_error": "In our tests in r²SCAN, a cell about twice as large moved 35 shifts at 16 charged defects by a mean 0.02 eV (1.5% of their mean size) and at most 0.08, and 12 shifts at 6 neutral ones by a mean 0.04 eV (6%) and at most 0.15, at a deep defect in silicon. A cutoff of 600 eV with harder PAW files for the light elements moved 20 shifts by a mean 0.01 eV (0.7%). Like atoms' core levels in the perfect cells differ by up to 0.04 eV, and mostly by under 0.01, so a shift of under 0.1 eV means little. Searching 61 defects again, with three times the random moves, found a lower state at 7 of their 183 stable charges (4%).", "notes": ["With one k-point, atoms that should be alike beside a deep defect in silicon can differ in their places and shifts, and the most shifted of them is the one given. ", "In our tests on a few gas molecules, the frozen core of this PAW file for Si made Si 2p shifts about 10% larger than all-electron ΔSCF's in PySCF with bonds to F or Cl, and about 20% with bonds to O."], "lines": [{"line": "F 1s", "atom": "F1", "which": "the defect's own F", "neighbours_in_r²SCAN": "2 Si at 1.74 to 2.13 Å and 1 F at 2.19 Å", "against": "the line of F_i(+1) in the same crystal", "shift_eV": {"r²SCAN": -2.18, "HSE06": -2.22, "PBEsol": -2.04}, "agreement_between_methods": "The three methods agree on the sign. They span 0.18 eV, or 8% of their mean size.", "parts_in_r²SCAN_eV": {"initial_state": -1.92, "screening": -0.26}, "alignment_and_images_included_in_r²SCAN_eV": -0.2, "reference_sites_in_r²SCAN": [{"neighbours": "2 Si at 1.75 Å"}]}, {"line": "Si 2p", "atom": "Si3", "which": "the Si whose bonds the defect changes most, or one of several such, which is on or near a site of its own, 1.7 Å from the nearest part of the defect", "neighbours_in_r²SCAN": "2 F at 1.74 to 2.13 Å and 3 Si at 2.32 to 2.36 Å", "against": "the line of Si in the perfect crystal", "shift_eV": {"r²SCAN": 1.24, "HSE06": 1.26, "PBEsol": 1.11}, "agreement_between_methods": "The three methods agree on the sign. They span 0.15 eV, or 12% of their mean size.", "parts_in_r²SCAN_eV": {"initial_state": 1.01, "screening": 0.23}, "alignment_and_images_included_in_r²SCAN_eV": 0.03, "reference_sites_in_r²SCAN": [{"neighbours": "4 Si at 2.36 Å"}]}, {"line": "Si 2p", "atom": "Si6", "which": "of the Si at and around the defect, the one with the largest negative initial-state shift, which is on or near a site of its own, 2.5 Å from the nearest part of the defect", "neighbours_in_r²SCAN": "4 Si at 2.28 to 2.37 Å and 1 F at 2.55 Å", "against": "the line of Si in the perfect crystal", "shift_eV": {"r²SCAN": -0.31, "HSE06": -0.31, "PBEsol": -0.29}, "agreement_between_methods": "The three methods agree on the sign. They span 0.02 eV, or 7% of their mean size.", "parts_in_r²SCAN_eV": {"initial_state": -0.31, "screening": 0.0}, "alignment_and_images_included_in_r²SCAN_eV": 0.03, "reference_sites_in_r²SCAN": [{"neighbours": "4 Si at 2.36 Å"}]}], "structure_in_r²SCAN": {"shape": "One F lies between the sites, with 2 Si at 1.74 to 2.13 Å and 1 F at 2.19 Å. One F lies between the sites, with 2 Si at 1.74 to 2.13 Å and 1 F at 2.19 Å. Those two atoms are 2.19 Å apart. Of the host's other atoms, these have drawn apart: Si–Si from 2.36 to 3.21 Å.", "largest_force_eV_per_Å": 0.02, "triplet_above_the_closed_shell_at_this_structure_and_k_point_eV": 1.1, "nearest_and_most_shifted_atoms": {"columns": "atom, x, y and z (Å from the defect's middle), and initial-state shift (eV; F 1s and Si 2p) from its own site in the perfect crystal, or for one of the defect's own atoms from its reference", "rows": ["F1 -0.502 -0.831 0.506 -1.92", "F2 0.503 0.831 -0.505 -1.92", "Si3 -1.003 0.754 1.004 +1.01", "Si4 1.003 -0.754 -1.003 +1.01", "Si5 2.301 0.660 -2.301 -0.31", "Si6 -2.301 -0.660 2.302 -0.31", "Si7 -2.109 2.045 -0.632 -0.03", "Si8 2.110 -2.045 0.632 -0.03", "Si9 -0.632 -2.045 -2.109 -0.03", "Si10 0.633 2.045 2.110 -0.03", "Si11 -0.664 3.341 -2.016 +0.08", "Si12 0.664 -3.341 2.016 +0.08", "Si13 -2.016 -3.341 -0.664 +0.08", "Si14 2.016 3.341 0.664 +0.08", "Si15 0.729 2.023 -3.432 +0.01", "Si16 -0.728 -2.022 3.433 +0.01", "Si17 3.578 -0.741 -3.577 -0.20", "Si18 -3.577 0.741 3.578 -0.20"]}, "references": {"F_i(+1)": "One F lies between the sites, with 2 Si at 1.75 Å. Of the host's other atoms, these have drawn apart: Si–Si from 2.36 to 3.50 Å."}, "primitive_cell_Å": ["0.0000 2.7221 -2.7221", "-2.7221 -2.7221 0.0000", "0.0000 2.7221 2.7221"], "supercell_matrix": [[-3, -6, -3], [-3, 0, 3], [-3, 0, -3]], "nearest_image_Å": 16.3}, "run_times": ["r²SCAN relaxation in VASP, with core levels and a triplet's single point, 2 runs (217 to 218 atoms): 1,629 to 1,916 s each on 16 vCPUs (AMD EPYC).", "r²SCAN relaxation of the perfect cell in VASP, with core levels and Bader charges (216 atoms): 645 s on 16 vCPUs (AMD EPYC).", "r²SCAN single point in VASP, and its Bader charges in critic2 (216 atoms): 600 s on 16 vCPUs (AMD EPYC).", "r²SCAN single points without a core hole and with each, in VASP, from a semilocal warm-up, 3 runs (216 to 218 atoms): 562 to 2,464 s each on 16 vCPUs (AMD EPYC, Intel Xeon).", "HSE06 single point without a core hole, in VASP, from a semilocal warm-up, 3 runs (216 to 218 atoms): 1,399 to 2,088 s each on 16 vCPUs (AMD EPYC).", "HSE06 single point with a core hole, in VASP, from a semilocal warm-up, 5 runs (216 to 218 atoms): 1,426 to 2,617 s each on 16 vCPUs (AMD EPYC, Intel Xeon).", "PBEsol single points without a core hole and with each, in VASP, from a semilocal warm-up, 3 runs (216 to 218 atoms): 415 to 1,594 s each on 16 vCPUs (AMD EPYC).", "PBEsol single point without a core hole, in VASP, from a semilocal warm-up (216 atoms): 205 s on 16 vCPUs (AMD EPYC)."]}